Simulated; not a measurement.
{"formula": "TiSi2", "space_group": "Fddd", "property": "core-level shift in X-ray photoemission", "of": {"line": "Si 2p", "reference": "silicon, in space group 227"}, "method": {"name": "r²SCAN without spin–orbit coupling, with a core electron lifted to the Fermi level on one atom in a supercell of 24 atoms, and the valence electrons relaxed (ΔSCF). Our own script subtracts the reference crystal's result", "program": "VASP 6.6.1, with our DFT code and pydefect 0.10.1 for a charged supercell's images", "known_error": "In our tests on 43 lines of metals it missed the measured shifts by 0.3 eV on average, and Pd's and Pt's in intermetallics were about 0.6 too high."}, "notes": ["The reference is counted from its valence band's top, so the shift is higher than it would be from its Fermi level, by up to its gap. The reference's hole is corrected for its periodic images, and that is subtracted with it.", "A positive shift is a higher binding energy than the reference's. The initial-state part is from the level's depth in the ground state, and the screening part is positive where the hole is screened less well than in the reference. Satellites, vibrations and surfaces are left out.", "The level's depth is from the crystal's own cell, and the screening part from two runs of the supercell with the same settings, with the hole and without. There the hole's atom is a species of its own, and the others may have softer PAW files.", "The reference was calculated at its measured structure.", "The remaining notes are on the crystal's structure and ground state.", "A real form can lie above another if it is made at high pressure or temperature. DFT can also misrank two forms, as r²SCAN puts rutile above anatase, and hcp Co above bcc."], "structure": {"origin_choice": 2, "cell": {"a": 4.777, "b": 8.229, "c": 8.523}, "sites": [["Ti", "8a", 0.125, 0.125, 0.125], ["Si", "16f", 0.125, 0.4624, 0.125]], "relaxed_in": "r²SCAN", "starting_structure": "a measured one from the Crystallography Open Database"}, "values": {"binding_energy_from_the_fermi_level_eV": 98.79, "binding_energy_shift_eV": 0.0, "initial_state_part_eV": 0.36, "screening_part_eV": -0.36, "counted_from": "the Fermi level", "reference_counted_from": "the valence band's top"}, "ground_state": {"method": "r²SCAN", "program": "our DFT code", "energy_above_hull_meV_per_atom": 23, "magnetic_order": "none"}, "notes_on_the_results": {"notes": ["The remaining notes are on the crystal's structure and ground state.", "The crystal lies 23 meV per atom above another structure of this formula, one from the Materials Project in space group Cmcm."]}, "run_times": {"this_property": ["Our DFT code, r²SCAN DFPT permittivity and Born charges with their ground state (2 atoms, 9×9×9 k-mesh, 9×9×9 k-mesh for the density and further k-points of its own for the field's response): 3 s on 4 vCPUs (AMD EPYC).", "pydefect, image-charge correction: 2 s on 4 vCPUs (AMD EPYC).", "Its runs, timed or not, include those on its reference."]}}